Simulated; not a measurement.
{"formula": "YTi2Ni9", "space_group": "P4/mmm", "property": "electric field gradients and quadrupole couplings", "method": {"name": "r²SCAN", "program": "our DFT code", "known_error": "In our tests on 74 crystals, 83 quadrupole couplings of various elements lay typically 10% from the measured ones, and within 25% four times in five, though small ones can be far off."}, "notes": ["The gradients are for atoms at rest. Vzz is the tensor's principal value of largest size. A coupling is the size of eQVzz/h, for the isotope's tabulated quadrupole moment Q (Stone, IAEA, INDC(NDS)-0833, 2021). A site's number counts its element's sites in the structure's order.", "The gradient at Ni1, Ni2, Ni3 and Ni4 is less sure than the known error says. In our repeats of gradients over 0.3 × 10²¹ V/m² that passed our other checks, our DFT code's and VASP's sizes differed by over a quarter at 17 of 48 sites of Ni and 12 of 44 of Ir, against 4% of all others."], "caution": "Some of these results are doubtful; see the notes after them.", "values": {"sites": {"Y": {"Vzz_1e21_V_per_m2": -1.15, "asymmetry": 0.0}, "Ti": {"Vzz_1e21_V_per_m2": -0.34, "asymmetry": 0.0, "Vzz_axis": "along c", "isotope": "49Ti", "quadrupole_coupling_size_MHz": 2.04, "highest_NQR_line_MHz": 0.436}, "Ni1": {"Vzz_1e21_V_per_m2": -4.8, "asymmetry": 0.0, "isotope": "61Ni", "quadrupole_coupling_size_MHz": 18.8, "highest_NQR_line_MHz": 9.41}, "Ni2": {"Vzz_1e21_V_per_m2": -3.43, "asymmetry": 0.33, "isotope": "61Ni", "quadrupole_coupling_size_MHz": 13.4, "highest_NQR_line_MHz": 6.83}, "Ni3": {"Vzz_1e21_V_per_m2": -2.89, "asymmetry": 0.0, "isotope": "61Ni", "quadrupole_coupling_size_MHz": 11.3, "highest_NQR_line_MHz": 5.65}, "Ni4": {"Vzz_1e21_V_per_m2": -3.66, "asymmetry": 0.0, "isotope": "61Ni", "quadrupole_coupling_size_MHz": 14.3, "highest_NQR_line_MHz": 7.16}}}, "structure": {"cell": {"a": 3.662, "c": 10.921}, "sites": [["Y", "1a", 0, 0, 0], ["Ti", "2g", 0, 0, 0.3396], ["Ni", "1c", 0.5, 0.5, 0], ["Ni", "2e", 0, 0.5, 0.5], ["Ni", "2h", 0.5, 0.5, 0.342], ["Ni", "4i", 0, 0.5, 0.1859]], "relaxed_in": "r²SCAN", "starting_structure": "a guess, made by putting other elements into a known structure and scaling its cell"}, "ground_state": {"method": "r²SCAN", "program": "our DFT code", "energy_above_hull_meV_per_atom": 77, "magnetic_order": "none"}, "notes_on_the_results": {"notes": ["At Ti, a coarser mesh of k-points changes the gradient by 7%.", "At Y, Ni1, Ni2, Ni3 and Ni4, a coarser mesh of k-points may change the gradient by up to a quarter, or by 0.04 × 10²¹ V/m² where it is small."]}, "run_times": {"this_property": ["Our DFT code, r²SCAN single point with electric field gradients (12 atoms, 1,296 k-points): 19 s on 16 vCPUs (AMD EPYC).", "Our DFT code, r²SCAN single point with electric field gradients (12 atoms, 588 k-points): 22 s on 4 vCPUs (AMD EPYC).", "Together these used 6.5 vCPU-minutes."]}}